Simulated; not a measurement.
{"formula": "Ge2SeS", "space_group": "R3m", "property": "surface energy and band edges", "of": {"face": "(0 0 0 1)", "terminations": ["Ge, with S at 1.30 Å beneath it as cut", "Se, with Ge at 1.45 Å beneath it as cut"]}, "method": {"name": "r²SCAN+rVV10 on a slab", "program": "dft"}, "notes": ["The cut breaks no bond between nearest neighbours.", "The slab's two sides differ, so its energy and stress are their means, and any pair of numbers is in the order of the terminations.", "The slab is bare and stoichiometric. A learned potential (PET-OMat) chose its cut."], "caution": "Some of these results are doubtful; see the notes after them.", "structure": {"cell": {"a": 3.591, "c": 26.787}, "sites": [["Ge", "3a", 0, 0, 0], ["Ge", "3a", 0, 0, 0.164], ["Se", "3a", 0, 0, 0.5513], ["S", "3a", 0, 0, 0.3819]], "relaxed_in": "r²SCAN+rVV10", "starting_structure": "a calculated one from the Alexandria database", "slab": {"atoms": 12, "thickness_A": 26.8, "surface_cell": {"a": 3.59, "b": 3.59, "gamma": 120.0}}}, "values": {"mean_surface_energy_J_per_m2": null, "ionisation_energy_eV": null, "electron_affinity_eV": null}, "ground_state": {"method": "r²SCAN+rVV10", "program": "dft", "energy_above_hull_meV_per_atom": 96, "magnetic_order": "none"}, "notes_on_the_results": {"notes": ["As cut, the slab seems to have an electric field inside, from a polar cut or from charge that passes between its sides, and it wasn't relaxed. Another termination of this face needn't have one. Such a field tilts a slab's levels, and makes its energy depend on its thickness. So its figures are unreliable, and none is given as a value.", "The remaining notes are on the crystal's structure and ground state.", "Another structure of this formula, one from the Materials Project in space group Pmc2_1, lies 65 meV per atom below the crystal.", "In r²SCAN+rVV10, a gap as narrow as this crystal's is often half the real one, or less."], "on_the_method": {"known_error": "None applies, since it gives no value."}}, "run_times": {"this_property": ["The learned potential PET-OMat, first guess at the structure, which DFT may not use (4 atoms): 7 s on 4 vCPUs (Intel Xeon).", "The learned potential PET-OMat, screening and relaxations of candidate slabs, 2 runs (at most 128 atoms): 80 s (1 face) and 2.7 min (13 faces) on 16 vCPUs (AMD EPYC).", "r²SCAN+rVV10 single point, 5 runs: from 12 s (4 atoms, 256 k-points) to 47 s (4 atoms, 2,048 k-points) on 4 vCPUs (AMD EPYC), summing to 2.0 min.", "r²SCAN+rVV10 single point, 7 runs: from 9 s (12 atoms, 256 k-points, cell with vacuum) to 1.9 min (40 atoms, 64 k-points, cell with vacuum) on 16 vCPUs (AMD EPYC), summing to 5.7 min.", "r²SCAN+rVV10 single point with band energies, 2 runs (4 atoms, bands at 1 k-point): 8 s (169 k-points) and 9 s (256 k-points) on 4 vCPUs (AMD EPYC).", "HSE06 single point with band energies (4 atoms, 169 k-points, bands at 3 k-points): 19 s on 16 vCPUs (AMD EPYC).", "Together these used 2.8 vCPU-hours.", "These runs were for 4 cuts of its faces together."]}}